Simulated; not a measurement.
{"material": "amorphous N₃₁H₂₆Si₂₃C₂₀ at 2.621 g/cm³", "nominal_atomic_percent": {"C": 20.0, "H": 26.0, "N": 31.0, "Si": 23.0}, "how_its_cells_were_made": "Learned potentials (NEPs) cooled 6 melts of about 122 atoms (starting temperature 4000 K) at 8.8 to 35 K/ps, at the stated density. Of several coolings of each, the amorphous one of lowest energy was annealed by the learned potential PET-MAD. The amorphous ones were 6 from NEP89. VASP, in r²SCAN+rVV10 without spin, then relaxed each glass's atoms at 0 K. Springs hindered gas molecules from forming while it was hot. The density is an input. So fast a quench leaves far more dangling bonds than a real film has, and the composition may really crystallise or unmix.", "remarks": ["Some of these results are doubtful; see the notes after them."], "cell": "Number 3 of 6. One cell's values scatter about the glass's.", "atoms_in_the_cell": {"C": 24, "H": 31, "N": 37, "Si": 28}, "structure": {"method": "A learned potential's quench, last relaxed in r²SCAN+rVV10 by our DFT code.", "cubic_cell_side_angstrom": 10.096, "positions_angstrom": {"C": [[6.72, 8.15, 7.79], [9.64, 8.19, 1.58], [4.21, 0.14, 9.45], [5.53, 2.61, 8.05], [6.22, 2.42, 6.66], [4.48, 9.9, 8.05], [1.44, 6.16, 3.65], [7.52, 9.22, 7.08], [2.19, 6.75, 2.37], [6.49, 3.73, 5.98], [3.63, 6.6, 7.73], [3.15, 3.25, 7.92], [3.64, 1.5, 9.58], [9.96, 6.31, 3.62], [0.82, 8.55, 1.38], [2.06, 8.31, 2.26], [2.4, 9.16, 3.52], [2.81, 7.44, 8.74], [6.9, 3.41, 4.58], [2.3, 2.46, 3.1], [3.76, 0.88, 7.32], [6.56, 6.2, 5.63], [4.05, 2.1, 8.19], [6.33, 4.98, 6.45]], "H": [[3.51, 4.14, 8.41], [6.89, 10.05, 6.76], [2.87, 8.63, 1.6], [2.55, 8.42, 8.32], [7.35, 6.81, 6.06], [2.32, 1.34, 5.27], [8.23, 4.91, 5.92], [2.18, 3.09, 8.39], [7.19, 1.91, 6.75], [1.17, 3.17, 0.31], [4.31, 8.89, 7.74], [1.12, 8.83, 0.37], [6.09, 5.15, 7.5], [5.84, 7.93, 7.21], [4.1, 1.01, 6.3], [2.54, 1.38, 9.49], [1.61, 5.07, 3.6], [3.39, 5.58, 8.0], [6.5, 4.02, 3.77], [3.48, 7.63, 9.58], [4.56, 4.42, 5.39], [9.6, 5.9, 4.56], [4.29, 9.33, 5.21], [6.39, 8.45, 8.77], [7.29, 7.23, 7.91], [5.35, 3.68, 8.0], [3.23, 9.83, 3.26], [7.9, 8.8, 6.14], [2.69, 0.67, 7.31], [4.69, 6.73, 7.96], [5.55, 0.01, 7.97]], "N": [[1.34, 1.93, 2.74], [4.17, 4.47, 2.38], [8.72, 0.79, 9.29], [9.35, 1.8, 4.91], [1.6, 6.78, 9.2], [1.8, 2.09, 5.7], [8.88, 0.89, 2.17], [4.89, 1.85, 3.36], [3.98, 2.11, 0.76], [6.55, 1.59, 0.81], [7.1, 0.48, 4.36], [0.39, 2.48, 0.35], [9.93, 5.37, 0.79], [5.16, 8.8, 5.22], [5.46, 9.55, 2.53], [9.1, 4.48, 5.63], [8.11, 3.51, 9.48], [9.54, 9.2, 4.37], [1.52, 4.8, 6.33], [4.92, 6.51, 3.77], [3.46, 6.77, 6.25], [10.02, 2.74, 7.57], [5.61, 4.3, 0.21], [4.57, 9.71, 0.43], [9.39, 8.21, 8.83], [5.16, 6.89, 1.18], [0.73, 7.42, 6.46], [0.2, 0.02, 6.89], [7.37, 7.89, 3.6], [2.52, 4.49, 0.33], [9.56, 5.5, 8.13], [7.24, 8.97, 0.58], [3.82, 3.82, 5.07], [2.01, 9.2, 4.73], [9.33, 3.58, 2.85], [7.37, 5.5, 2.38], [7.64, 6.33, 9.97]], "Si": [[0.28, 1.62, 6.29], [10.09, 4.39, 6.97], [6.66, 6.33, 3.75], [9.15, 5.21, 2.33], [7.86, 0.5, 0.74], [3.95, 3.26, 3.5], [6.41, 5.69, 0.89], [1.56, 5.81, 0.59], [0.57, 8.93, 5.65], [8.74, 0.55, 3.92], [0.3, 7.02, 8.12], [8.78, 5.11, 9.59], [6.08, 1.8, 4.67], [3.97, 3.86, 0.77], [2.62, 3.5, 6.21], [9.01, 9.68, 8.05], [1.87, 6.34, 5.62], [9.9, 2.25, 1.93], [6.48, 2.91, 9.72], [4.88, 7.12, 5.36], [9.1, 7.91, 3.32], [5.1, 1.04, 1.73], [4.01, 6.2, 2.4], [6.27, 9.16, 3.95], [5.66, 8.56, 1.17], [8.73, 3.32, 4.46], [9.38, 2.37, 9.13], [8.48, 7.85, 0.17]]}}, "density": {"method": "It's an input.", "g_per_cm3": 2.62}, "pressure": {"method": "The static pressure at that density, in r²SCAN+rVV10 by our DFT code.", "known_error": "It was within 1.5 GPa of VASP's in 19 films. It depends on the quench, and isn't a prediction of a deposited film's stress.", "gpa": 4.4}, "thermal_conductivity": {"method": "Calculated by the harmonic theory of Allen and Feldman, in r²SCAN+rVV10 without spin, by our plane-wave PAW DFT code. That relaxed the cell's atoms again at its volume, to 0.003 eV/Å, and found its force constants by perturbation theory, at 500 eV and the k-point (¼, ¼, ¼). They were interpolated to 4×4×4 wavevectors, with the long-ranged forces of the Born charges. A mode's diffusivity sums its couplings to the others by the heat flux, and we gave that sum's delta function a Gaussian's standard deviation of 2.1 meV, which is four spacings of the lower half of the modes. The modes have Bose–Einstein statistics, and the structure is frozen at every temperature. Anharmonicity, the long free paths of sound waves, any electrons' heat and a film's interfaces are left out.", "known_error": "It failed its check, and can read far too low. For 17 films of silicon nitride, silicon and carbon at room temperature, it gave a median 0.7 of the measured value, and 0.4 to 1.0 for eight in ten. It told them apart no better than one constant does. Hydrogenated silicon came out at a third of the measured value, and a bulk diamond-like carbon at under a tenth. Three carbon films read 0.8 to 1.5 at room temperature, and 0.4 to 0.9 at 100 K.", "cautions": ["Some of these results are doubtful; see the notes after them."], "at_300_k_w_per_m_k": 1.27, "along_x_y_and_z_at_300_k_w_per_m_k": [1.1, 1.46, 1.26], "by_temperature_w_per_m_k": {"100 K": 0.475, "150 K": 0.767, "200 K": 0.988, "250 K": 1.15, "300 K": 1.27, "400 K": 1.43, "500 K": 1.52, "600 K": 1.58}, "notes_on_the_results": {"cautions": ["In this cell, halving or doubling the Gaussian changes the value at 100 K by 16%."]}}, "dielectric_response": {"method": "Perturbation theory in r²SCAN+rVV10 by our DFT code, on a shifted 2×2×2 mesh, with the ions' part from the harmonic modes at Γ. One soft mode can dominate that part in a cell.", "known_error": "These weren't checked against measurements, and defect levels in a quenched cell's gap can inflate them. In 16 cells the electronic constant was a median 7% above that of a method in VASP, and the static one 11%.", "electronic_dielectric_constant": 4.18, "static_dielectric_constant": 6.83, "mean_born_charges_e": {"C": -0.23, "H": 0.11, "N": -2.37, "Si": 3.2}}, "notes_on_the_results": {"remarks": ["The cells together hold free molecules, which a real film might lose: 1 CH4."]}, "run_times": ["r²SCAN+rVV10 relaxation, perturbation theory with a field and Allen–Feldman sums in our DFT code (120 atoms): 740 s on 16 vCPUs (AMD EPYC)."]}